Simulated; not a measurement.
{"formula": "Ca4InN", "space_group": "Cmcm", "property": "plasma frequency and Fermi velocity", "method": {"name": "r²SCAN+rVV10", "program": "The DFT code and BoltzTraP2 26.3.1", "known_error": "In our tests on 28 metals, its plasma frequencies missed the measured ones by 13% in the median and were mostly too high, most of all in the magnets Fe and FeSn, at 1.7 and 2.6 times the measured."}, "notes": ["BoltzTraP2 interpolated the bands from 318 irreducible k-points. The sums over the Fermi surface are at 300 K, without spin–orbit coupling. The plasma frequency is Drude's, unscreened. All electrons are taken to have one mean free path λ, which isn't calculated. Correlations that make electrons heavier are left out.", "These are the figures of the magnetic order that is given, and can change much with that order.", "The remaining notes are on the crystal's structure and ground state.", "r²SCAN+rVV10 can give a metal moments that are too large, or that the real one lacks, and can choose the wrong order."], "caution": "The crystal's structure or ground state is in some doubt; see the notes after the results.", "structure": {"cell": {"a": 5.056, "b": 17.8, "c": 7.012}, "sites": [["Ca", "4a", 0, 0, 0], ["Ca", "4c", 0, 0.4146, 0.25], ["Ca", "8f", 0, 0.1826, 0.5111], ["In", "4c", 0, 0.6186, 0.25], ["N", "4c", 0, 0.9061, 0.25]], "relaxed_in": "r²SCAN+rVV10", "starting_structure": "a calculated one from the Alexandria database"}, "values": {"plasma_frequency_eV": 1.96, "rms_fermi_velocity_1e5_m_per_s": 3.32, "resistivity_times_mean_free_path_1e-16_ohm_m2": 48.3, "lowest_plasma_frequency_eV": 0.59, "highest_plasma_frequency_eV": 3.01, "resistivity_times_mean_free_path_along_best_axis_1e-16_ohm_m2": 23.3, "resistivity_times_mean_free_path_along_worst_axis_1e-16_ohm_m2": 295, "spin_polarisation_of_current_percent": 49}, "ground_state": {"method": "r²SCAN+rVV10", "program": "dft", "energy_above_hull_meV_per_atom": 13, "magnetic_order": "ferromagnetic", "kind_of_order_is_decided_in_this_method": false}, "notes_on_the_results": {"notes": ["The plasma frequency is 3.01 eV along a, 1.45 along c and 0.59 along b, with a root mean square of 1.96.", "The resistivity times λ is 23.3 × 10⁻¹⁶ Ω m² along a, 63.4 along c and 295 along b, with a harmonic mean of 48.3.", "The mean plasma frequency is 1.69 eV for the majority spin and 0.99 eV for the minority spin, which add in squares. In these sums the two spins have 0.26 and 0.09 states per eV and atom, with root-mean-square velocities of 3.30 and 3.36 × 10⁵ m/s. With one relaxation time, the current's spin polarisation is 49%, in favour of the majority spin.", "The remaining notes are on the crystal's structure and ground state.", "The magnetic order is undecided, since no order with opposed spins was tried."]}, "run_times": {"this_property": ["r²SCAN+rVV10 single point with band energies, 5 runs (12 atoms, 320 k-points, spin-polarised): from 44 s (bands at 51 k-points) to 65 s (bands at 320 k-points) on 16 vCPUs (AMD EPYC), summing to 4.7 min.", "BoltzTraP2, band interpolation and Boltzmann transport, 3 runs (12 atoms, 11 bands): from 4 s (51 irreducible k-points) to 5 s (318 irreducible k-points) on 4 vCPUs (Intel Xeon), summing to 14 s.", "Together these used 76 vCPU-minutes."]}}